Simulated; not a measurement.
{"material": "amorphous Si₀.₉Be₀.₁O₁.₉ on GaN", "family": "amorphous insulators on GaN and silicon carbide", "design": {"channel": "GaN", "host": "Si", "guest": "Be", "share": 0.1, "nitrogen": 0}, "what": "one cell of amorphous Si₀.₉Be₀.₁O₁.₉", "formula": "Be4O76Si36", "method": "Quenched from the melt with the learned potential PET-MAD, which also gave the vibrations, and relaxed with its cell in r²SCAN (our DFT code). The gap with vibrations is from one snapshot, so its difference from the gap at rest is noisy. A gap is at Γ. It passes over one filled level for every 20 anions, and up to as many empty ones that are spread over fewer than ten atoms. The optical permittivity is from r²SCAN in VASP.", "check_against_measurements": {"summary": "Barriers for holes were compared with 18 photoemission values from three groups, mostly of simple oxides on GaN. A change of insulator within one group's values was 0.63 eV off, against 1.03 eV for predicting no change, but among the metal oxides alone it was hardly better than predicting no change. Barriers for electrons failed the same check (1.6 eV off, no better than no change), and oxynitrides, the interface's own dipole and the other properties are unchecked.", "properties": {"barrier for holes": {"bar": "missed, with an error in a change of 0.63 eV, where 0.5 was allowed and predicting no change gives 1.03", "least_change_taken_as_resolved": "0.65 eV"}}, "failed": {"barrier for electrons": "an error in a change of 1.63 eV, against a bar of 0.50 and 1.60 for predicting no change"}}, "caveats": ["The hybrid's gaps of these glasses can miss those of real films by about 2 eV either way. Silica's is 9.9 eV against a measured 8.9 (Afanas'ev and Stesmans, 2000), and MgO's barriers on GaN are 2.3 eV for holes and 0.1 for electrons, against a measured 1.2 and 2.8 (Supardan and colleagues, 2019)."], "caution": "Some of these results are doubtful; see the notes after them.", "quench_ps": 13.8, "partly_crystallised": false, "density_g_cm3": 2.327, "optical_permittivity_zz": 2.202, "gap_ev": {"r2scan": 5.659, "hse06": 6.776, "dielectric_dependent_pbe0": 9.7, "dielectric_dependent_pbe0_with_vibrations": 9.436}, "cations": {"Be": {"anions_around": 3.75, "median_bond_angstrom": 1.648}, "Si": {"anions_around": 4.0, "median_bond_angstrom": 1.62}}, "largest_force_left_ev_angstrom": 0.041, "structure_from_learned_potential": {"lattice_angstrom": [[11.714, 0.0, 0.0], [0.0, 11.714, 0.0], [0.0, 0.0, 11.714]], "sites_fractional": [["O", 0.4917, 0.7678, 0.3675], ["O", 0.3684, 0.1195, 0.6292], ["O", 0.6744, 0.5015, 0.4427], ["O", 0.5995, 0.3674, 0.8077], ["Si", 0.4056, 0.6564, 0.7248], ["Si", 0.7819, 0.5766, 0.4857], ["Si", 0.2246, 0.3917, 0.5035], ["Si", 0.82, 0.1923, 0.3067], ["O", 0.4693, 0.9785, 0.3141], ["O", 0.2835, 0.6529, 0.6611], ["O", 0.1786, 0.2164, 0.7073], ["Si", 0.6265, 0.0172, 0.894], ["O", 0.725, 0.6866, 0.5483], ["O", 0.0162, 0.5949, 0.8996], ["Si", 0.0702, 0.2372, 0.6198], ["Si", 0.1381, 0.9079, 0.7526], ["Si", 0.6442, 0.6722, 0.6609], ["O", 0.8729, 0.1521, 0.9716], ["O", 0.1425, 0.7336, 0.5047], ["Si", 0.7085, 0.6308, 0.9921], ["O", 0.1173, 0.0834, 0.2856], ["Si", 0.977, 0.244, 0.996], ["O", 0.5329, 0.9159, 0.9059], ["Si", 0.8682, 0.4093, 0.662], ["O", 0.3989, 0.7433, 0.8316], ["O", 0.5088, 0.6992, 0.6412], ["Si", 0.2958, 0.3018, 0.2789], ["O", 0.7912, 0.1691, 0.1745], ["O", 0.5232, 0.357, 0.372], ["O", 0.8429, 0.8617, 0.3353], ["O", 0.4068, 0.2889, 0.7703], ["O", 0.2552, 0.9285, 0.689], ["O", 0.902, 0.7722, 0.8109], ["Si", 0.0622, 0.2039, 0.2501], ["O", 0.6882, 0.7675, 0.748], ["O", 0.6561, 0.5405, 0.7007], ["O", 0.1026, 0.0117, 0.8371], ["O", 0.743, 0.9548, 0.8435], ["O", 0.0874, 0.2158, 0.919], ["Si", 0.1473, 0.9953, 0.3879], ["Si", 0.7835, 0.8603, 0.1926], ["Si", 0.978, 0.9878, 0.569], ["O", 0.6489, 0.8652, 0.2221], ["Si", 0.4176, 0.6522, 0.347], ["O", 0.5734, 0.1323, 0.8325], ["O", 0.4379, 0.5241, 0.7604], ["O", 0.5914, 0.3658, 0.1599], ["O", 0.6448, 0.6236, 0.116], ["Si", 0.0218, 0.6991, 0.8069], ["O", 0.8519, 0.6303, 0.3778], ["Si", 0.3123, 0.0262, 0.0265], ["Si", 0.7934, 0.0872, 0.0656], ["Si", 0.781, 0.9535, 0.434], ["O", 0.2266, 0.037, 0.4872], ["O", 0.2799, 0.6725, 0.343], ["O", 0.0108, 0.2131, 0.1245], ["O", 0.459, 0.5012, 0.0376], ["O", 0.1315, 0.2893, 0.505], ["Si", 0.4426, 0.0977, 0.2505], ["Be", 0.5763, 0.5087, 0.8133], ["O", 0.3142, 0.3589, 0.6091], ["Si", 0.9164, 0.4967, 0.912], ["O", 0.7903, 0.0767, 0.3764], ["Si", 0.169, 0.7503, 0.3708], ["O", 0.1976, 0.8783, 0.331], ["O", 0.1753, 0.044, 0.0518], ["O", 0.8703, 0.4736, 0.7853], ["O", 0.2968, 0.3892, 0.3869], ["Si", 0.7741, 0.8173, 0.8414], ["O", 0.0224, 0.9608, 0.4411], ["O", 0.3023, 0.1095, 0.9103], ["O", 0.4537, 0.5602, 0.4445], ["Si", 0.3151, 0.2299, 0.6804], ["Si", 0.5624, 0.8798, 0.3345], ["O", 0.9994, 0.1212, 0.5983], ["O", 0.6666, 0.0663, 0.0178], ["Be", 0.2888, 0.0184, 0.5996], ["O", 0.5609, 0.1681, 0.2543], ["O", 0.4521, 0.6037, 0.2249], ["O", 0.4833, 0.282, 0.9822], ["O", 0.0466, 0.7197, 0.3059], ["Si", 0.5452, 0.4567, 0.4647], ["Si", 0.4735, 0.3732, 0.0854], ["Si", 0.5068, 0.6167, 0.0993], ["Be", 0.427, 0.4133, 0.681], ["Si", 0.162, 0.6344, 0.5993], ["Si", 0.5217, 0.2611, 0.8511], ["O", 0.9505, 0.2284, 0.3309], ["O", 0.1612, 0.2982, 0.2518], ["O", 0.4674, 0.7354, 0.0421], ["O", 0.3323, 0.8957, 0.9896], ["Si", 0.4361, 0.8206, 0.9384], ["O", 0.8553, 0.7418, 0.1777], ["O", 0.8201, 0.5511, 0.9934], ["Si", 0.6047, 0.2973, 0.279], ["O", 0.5309, 0.4024, 0.592], ["O", 0.9849, 0.3336, 0.6645], ["O", 0.8736, 0.5066, 0.5601], ["O", 0.6498, 0.913, 0.438], ["O", 0.7313, 0.2933, 0.3351], ["Be", 0.6468, 0.3984, 0.6763], ["O", 0.1679, 0.5127, 0.5321], ["O", 0.1248, 0.7896, 0.8261], ["O", 0.0314, 0.9053, 0.662], ["O", 0.0535, 0.6385, 0.6846], ["Si", 0.9107, 0.7276, 0.3051], ["O", 0.3656, 0.3444, 0.1679], ["O", 0.9506, 0.3768, 0.9734], ["Si", 0.1606, 0.1005, 0.9216], ["O", 0.8421, 0.9534, 0.5559], ["O", 0.8341, 0.9611, 0.1158], ["O", 0.6128, 0.5927, 0.9044], ["O", 0.756, 0.3369, 0.6419], ["O", 0.7439, 0.7653, 0.9678], ["O", 0.3459, 0.1759, 0.3107], ["O", 0.4015, 0.0679, 0.1216]]}, "structure_after_r2scan": {"lattice_angstrom": [[11.67, 0.088, -0.029], [0.088, 11.511, 0.203], [-0.029, 0.203, 12.026]], "sites_fractional": [["O", 0.498, 0.7623, 0.3698], ["O", 0.3728, 0.1188, 0.629], ["O", 0.6779, 0.4942, 0.4483], ["O", 0.5966, 0.3681, 0.8112], ["Si", 0.4041, 0.6613, 0.7269], ["Si", 0.7802, 0.5749, 0.4912], ["Si", 0.225, 0.3939, 0.503], ["Si", 0.8183, 0.1932, 0.2955], ["O", 0.4666, 0.9742, 0.3096], ["O", 0.282, 0.6591, 0.6641], ["O", 0.1813, 0.2136, 0.7056], ["Si", 0.6277, 0.0158, 0.8948], ["O", 0.7178, 0.6869, 0.5453], ["O", 0.0179, 0.5921, 0.8965], ["Si", 0.0706, 0.2384, 0.6218], ["Si", 0.1416, 0.9078, 0.7497], ["Si", 0.6422, 0.6759, 0.6591], ["O", 0.874, 0.1483, 0.9738], ["O", 0.1451, 0.739, 0.5046], ["Si", 0.7047, 0.6285, 0.9868], ["O", 0.1207, 0.0871, 0.2874], ["Si", 0.9777, 0.2402, 0.9952], ["O", 0.5351, 0.9134, 0.9037], ["Si", 0.8685, 0.4086, 0.6715], ["O", 0.3996, 0.742, 0.8345], ["O", 0.5058, 0.7079, 0.6443], ["Si", 0.2902, 0.3056, 0.2791], ["O", 0.7877, 0.1711, 0.1673], ["O", 0.5241, 0.3518, 0.3775], ["O", 0.8468, 0.8584, 0.3379], ["O", 0.4038, 0.2893, 0.7705], ["O", 0.2592, 0.9269, 0.6879], ["O", 0.9034, 0.774, 0.8071], ["Si", 0.0617, 0.207, 0.245], ["O", 0.6919, 0.7693, 0.7413], ["O", 0.654, 0.5414, 0.7015], ["O", 0.1074, 0.0118, 0.8312], ["O", 0.7425, 0.9577, 0.8385], ["O", 0.0823, 0.2149, 0.9126], ["Si", 0.1513, 0.998, 0.3907], ["Si", 0.7864, 0.8576, 0.2003], ["Si", 0.9794, 0.9897, 0.5666], ["O", 0.6512, 0.8625, 0.226], ["Si", 0.4219, 0.6485, 0.3484], ["O", 0.5696, 0.1351, 0.8395], ["O", 0.4368, 0.5244, 0.7576], ["O", 0.5825, 0.3702, 0.162], ["O", 0.6451, 0.6195, 0.1096], ["Si", 0.0235, 0.6987, 0.8037], ["O", 0.8542, 0.6261, 0.3864], ["Si", 0.3103, 0.0278, 0.0255], ["Si", 0.793, 0.0848, 0.0661], ["Si", 0.7835, 0.9525, 0.4313], ["O", 0.2324, 0.0368, 0.4865], ["O", 0.2839, 0.6711, 0.3464], ["O", 0.0177, 0.2075, 0.1196], ["O", 0.4504, 0.5087, 0.0409], ["O", 0.1286, 0.2943, 0.5085], ["Si", 0.4369, 0.0972, 0.2475], ["Be", 0.5751, 0.5099, 0.812], ["O", 0.3173, 0.3584, 0.6053], ["Si", 0.9163, 0.4965, 0.9118], ["O", 0.7937, 0.0743, 0.3657], ["Si", 0.1723, 0.7501, 0.3734], ["O", 0.1991, 0.8808, 0.3329], ["O", 0.1717, 0.0397, 0.0442], ["O", 0.8696, 0.4737, 0.7892], ["O", 0.2917, 0.3892, 0.3861], ["Si", 0.774, 0.8175, 0.8355], ["O", 0.0259, 0.9657, 0.4431], ["O", 0.3013, 0.1155, 0.9113], ["O", 0.4554, 0.554, 0.4468], ["Si", 0.3178, 0.2285, 0.6798], ["Si", 0.5647, 0.8777, 0.3347], ["O", 0.9984, 0.1242, 0.5961], ["O", 0.6684, 0.0589, 0.0163], ["Be", 0.2934, 0.0179, 0.5981], ["O", 0.555, 0.1681, 0.2511], ["O", 0.4576, 0.6033, 0.229], ["O", 0.4764, 0.2886, 0.9836], ["O", 0.0507, 0.7153, 0.3118], ["Si", 0.5487, 0.4486, 0.4691], ["Si", 0.466, 0.3765, 0.0862], ["Si", 0.5059, 0.6178, 0.1038], ["Be", 0.4278, 0.4142, 0.68], ["Si", 0.1629, 0.6383, 0.6007], ["Si", 0.5156, 0.2643, 0.8567], ["O", 0.9474, 0.2334, 0.3177], ["O", 0.1555, 0.3071, 0.2498], ["O", 0.4674, 0.739, 0.0446], ["O", 0.333, 0.8986, 0.9845], ["Si", 0.4362, 0.8204, 0.9369], ["O", 0.8568, 0.7359, 0.1871], ["O", 0.819, 0.5494, 0.9899], ["Si", 0.5984, 0.2974, 0.2787], ["O", 0.5338, 0.3971, 0.596], ["O", 0.9876, 0.3337, 0.6727], ["O", 0.8725, 0.5081, 0.5702], ["O", 0.6517, 0.9136, 0.4339], ["O", 0.7281, 0.2932, 0.3261], ["Be", 0.6469, 0.397, 0.6824], ["O", 0.1718, 0.5177, 0.5337], ["O", 0.1276, 0.787, 0.824], ["O", 0.0348, 0.9063, 0.6606], ["O", 0.0547, 0.6403, 0.6843], ["Si", 0.9144, 0.7216, 0.3112], ["O", 0.3596, 0.3481, 0.1694], ["O", 0.9509, 0.3759, 0.9769], ["Si", 0.1598, 0.0992, 0.9161], ["O", 0.844, 0.9535, 0.5506], ["O", 0.8369, 0.9583, 0.1216], ["O", 0.6096, 0.5911, 0.9018], ["O", 0.7576, 0.334, 0.6551], ["O", 0.742, 0.7637, 0.9588], ["O", 0.3411, 0.1754, 0.3087], ["O", 0.394, 0.0698, 0.1221]]}, "notes_on_the_results": {"known_limit": "Against 12 measured cases on GaN and SiC, ten of this method's conduction edges were within about 0.8 eV, as often high as low. MgO's was about 3 eV too low, and that of an oxide of Al and Ti 1.5 eV too high. So a change in the barrier for electrons between insulators was no better than predicting none. "}, "run_times": ["r²SCAN and HSE06 on the channel's crystal in our DFT code (4 atoms): 11 s on 16 vCPUs (Intel Xeon).", "melt, quench and vibrations of the glass with PET-MAD, 6 runs (116 atoms): 2,391 to 2,605 s each on 4 vCPUs (AMD EPYC).", "r²SCAN relaxation of the glass in our DFT code, 6 runs (116 atoms): 122 to 390 s each on 16 vCPUs (AMD EPYC, Intel Xeon).", "levels of the glass in our DFT code, once with HSE06 and twice with dielectric-dependent PBE0, 6 runs (116 atoms): 245 to 318 s each on 16 vCPUs (AMD EPYC, Intel Xeon).", "melt and quench of the insulator on the channel with PET-MAD, 10 runs (299 atoms): 760 to 2,266 s each on 16 vCPUs (AMD EPYC, Intel Xeon).", "r²SCAN relaxation of the stack in our DFT code, 10 runs (389 atoms): 322 to 597 s each on 16 vCPUs (AMD EPYC, Intel Xeon)."]}